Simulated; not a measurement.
{"formula": "Gd2CF2", "space_group": "P-3m1", "property": "magnetic ground state among collinear orders", "method": {"name": "r²SCAN", "program": "dft", "known_error": "On compounds whose moments are Gd's in our tests, it told rightly whether a magnet has a net moment or is an antiferromagnet in 74 of 88, and gave a net moment to 14 of the 68 antiferromagnets. Its competing phases and elements may have used one too. Put on one zero, their energies agreed within 0.13 meV per atom in nine of ten, but about one magnetic run in fifty ended in another state."}, "notes": ["The moments are spins alone, and a site's is that within a sphere whose radius is about 0.4 of its atom's shortest bond.", "The gap in r²SCAN is typically 20 to 30% too narrow, by our tests."], "caution": "Some of these results are doubtful; see the notes after them.", "values": {"magnetic_order": "antiferromagnetic", "kind_of_order_is_decided_in_this_method": true, "net_moment_μB_per_formula_unit": 0.0, "site_moments_μB": {"Gd": [6.92, -6.92]}, "list_of_orders": [{"order": "the ground state's order (spins opposed in 1/3 of the Gd–Gd pairs at 3.50 Å and 1/3 at 4.26 Å)", "energy_meV_per_magnetic_atom": -4.4}, {"order": "spins opposed in 1/3 of the Gd–Gd pairs at 3.50 Å and 2/3 at 4.26 Å", "energy_meV_per_magnetic_atom": -4.3}, {"order": "parallel spins", "energy_meV_per_magnetic_atom": 0}, {"order": "spins opposed in none of the Gd–Gd pairs at 3.50 Å and all at 4.26 Å", "energy_meV_per_magnetic_atom": 0.5}, {"order": "spins opposed in all of the Gd–Gd pairs at 3.50 Å and none at 4.26 Å", "energy_meV_per_magnetic_atom": 1.2}]}, "structure": {"cell": {"a": 3.723, "c": 6.435}, "sites": [["Gd", "2d", "1/3", "2/3", 0.2146], ["C", "1a", 0, 0, 0], ["F", "2d", "1/3", "2/3", 0.6128]], "relaxed_in": "r²SCAN", "starting_structure": "a calculated one from the Materials Project"}, "ground_state": {"method": "r²SCAN", "program": "dft", "energy_above_hull_meV_per_atom": 0}, "notes_on_the_results": {"notes": ["By their coarse meshes of k-points, the list's energies can be several meV off.", "Spins are opposed in 1/3 of the Gd–Gd pairs at 3.50 Å and in 2/3 at 3.72 Å. The spins form (102) layers 1.2 Å apart, two up and two down.", "This is the lowest state found from eight collinear starts. The list's distances and energies, per Gd, are from rougher runs with fewer k-points, on the structure relaxed from parallel spins. With the two compared states relaxed and with the full k-points, this state lies 4.4 meV per Gd below parallel spins. The list leaves out further states, from +1.7 up."]}}